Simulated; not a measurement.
{"guest": "Ti", "face": "θ-CuAl₂(001)", "about": "Ti in place of Cu, from the face inwards. That bears on whether it gathers at the face of a growing film of CuAl2, or is buried in it. The face was cut from the crystal with a = 6.04, c = 4.87 Å, with Al outermost.", "method": "Plane-wave PAW DFT in VASP 6.6.1, with its usual datasets at 450 eV. rev-vdW-DF2 made the structures, from the proposals of the learned potential PET-MAD. RPBE, BEEF-vdW and r²SCAN+rVV10 are single points on those, with all lengths scaled to each one's own lattice. The face is an ideal one, in a small cell with no other defect, and energies are electronic unless they say otherwise. The slab is Al48Cu20, 11.9 Å thick with its lowest 24 atoms held, in a cell of 0.73 nm² by 25.7 Å. Its k-mesh is 3×3 for structures and 4×4 shifted for energies, which are extrapolated from a Gaussian smearing of 0.2 eV, and have a dipole correction. The slab's runs have no spin, and each state was tested for a magnet from one start in rev-vdW-DF2. Against rev-vdW-DF2's, lengths are +1.1% in RPBE, +0.4% in BEEF-vdW, -1.1% in r²SCAN+rVV10. The guest is counted from solid Ti, and the atom that it replaces from solid Cu, which needn't be in equilibrium with this compound.", "search": "One Cu atom was replaced in each of 2 of its planes. At each site, PET-MAD relaxed 32 starts up to 1.5 Å off the site, and DFT the lowest one or two that stayed within 2.4 Å of it and left the other atoms on theirs. Any structure in which whole planes of the film had slid was set aside, even if lower, since these values are for the unfaulted film. The guest may be lower between the atoms, on top of the face, or where a neighbour has filled the site, none of which is sought here, and nor is any barrier.", "known_errors": ["Our check against measurements, mostly quoted ones, had only lone atoms in pure metals, with no halogen and only two on a lattice site. It added the interstitials' zero-point energies. For the deepest H's energy against the enthalpy of solution in the bulk, in 14 cases (H), rev-vdW-DF2 was off by a mean 0.11 eV (24% of their mean size), and by 21% in the changes between them, which met our mark. The first figure is 42% in RPBE, 52% in BEEF-vdW and 23% in r²SCAN+rVV10. For the face's state against the deepest, beside the enthalpy of segregation, in 15 cases (C, S, Si and H), rev-vdW-DF2 was off by a mean 0.29 eV (23% of their mean size), and by 56% in the changes between them, which missed our mark. The first figure is 25% in RPBE, 25% in BEEF-vdW and 30% in r²SCAN+rVV10. Those on a lattice site were off by 0.70 eV (50%) and 0.75 eV (79%), against measurements that we had marked beforehand as weak.", "In random samples, the differences between a case's states and tops moved by a mean 0.01 eV (1% of their mean size) and at most 0.10 eV, in 174 cases, with two more k-points each way in rev-vdW-DF2. Lone atoms' formation energies then moved by a mean 0.01 eV (1% of their mean size) and at most 0.14 eV, in 171 cases. The Bader charges' grid wasn't tested.", "Our DFT code, a second code with its own datasets, differed on the energies between states and tops by a mean 0.02 eV (1% of their mean size) and at most 0.14 eV, in 122 cases, and in r²SCAN+rVV10 by a mean 0.02 eV (1% of their mean size) and at most 0.15 eV, in 122 cases. It didn't repeat the formation energies.", "On lattice sites, a larger slab moved those differences in rev-vdW-DF2 by a mean 0.11 eV (13% of their mean size) and at most 0.53 eV, in 18 cases, and the formation energies by a mean 0.09 eV (5% of their mean size) and at most 0.59 eV, in 20 cases.", "Between the atoms, a larger slab moved those differences in rev-vdW-DF2 by a mean 0.08 eV (4% of their mean size) and at most 0.37 eV, in 9 cases, and the formation energies by a mean 0.05 eV (4% of their mean size) and at most 0.20 eV, in 9 cases.", "With three times the starts, on the same potential, 1 of 119 states and 1 of 15 tops were new or over 0.05 eV lower."], "sites": [{"site_under_the_outermost_atoms_Å": 1.0, "the_guest_lies": "in the site", "formation_energy_eV": {"rev-vdW-DF2": 0.64, "RPBE": 0.61, "BEEF-vdW": 0.53, "r²SCAN+rVV10": 0.71, "range": "0.18 eV, 29% of their mean size", "signs": "agree"}, "energy_over_that_at_3.5_Å_eV": {"rev-vdW-DF2": -0.56, "RPBE": -0.59, "BEEF-vdW": -0.67, "r²SCAN+rVV10": -0.82, "range": "0.26 eV, 39% of their mean size", "signs": "agree"}, "in_rev-vdW-DF2": {"move_off_the_site_Å": 0.46, "height_over_the_clean_face's_outermost_atoms_Å": -0.77, "nearest_neighbours_Å": {"Al": [2.66, 2.66, 2.68, 2.69, 2.76, 2.77, 2.77, 2.95, 2.97], "Cu": [2.68]}, "bader_charge_e": 0.69, "largest_move_of_a_film_atom_Å": 0.99, "it_and_its_neighbours_Å": "Ti 0.00 0.00 -0.77; Al 2.29 -0.30 0.54; Al -1.65 1.84 0.22; Al -2.17 -1.33 0.07; Cu -0.16 -0.33 -3.43; Al 0.67 1.87 -2.59; Al 0.73 -2.53 0.04; Al 1.99 -1.21 -2.26; Al -2.31 0.37 -2.26; Al 1.67 2.33 -0.09; Al -0.91 -2.43 -2.21"}}, {"site_under_the_outermost_atoms_Å": 3.5, "the_guest_lies": "in the site", "formation_energy_eV": {"rev-vdW-DF2": 1.2, "RPBE": 1.2, "BEEF-vdW": 1.2, "r²SCAN+rVV10": 1.53, "range": "0.33 eV, 26% of their mean size", "signs": "agree"}, "in_rev-vdW-DF2": {"move_off_the_site_Å": 0.1, "height_over_the_clean_face's_outermost_atoms_Å": -3.37, "nearest_neighbours_Å": {"Cu": [2.5, 2.54], "Al": [2.66, 2.66, 2.66, 2.66, 2.67, 2.67, 2.67, 2.67]}, "bader_charge_e": 0.55, "largest_move_of_a_film_atom_Å": 0.17, "it_and_its_neighbours_Å": "Ti 0.00 0.00 -3.37; Cu 0.00 0.01 -5.86; Cu 0.00 0.01 -0.83; Al 0.82 -2.22 -2.16; Al 2.22 0.84 -2.16; Al -2.23 -0.82 -2.16; Al -0.83 2.22 -2.16; Al 2.17 -0.79 -4.70; Al -0.81 -2.17 -4.70; Al 0.79 2.18 -4.69; Al -2.17 0.81 -4.69"}}], "run_times": ["rev-vdW-DF2 single points on a crystal at several volumes in VASP, 3 runs (1 to 6 atoms): 406 to 539 s each on 16 vCPUs (AMD EPYC).", "RPBE single points on a crystal at several volumes in VASP, 3 runs (1 to 6 atoms): 24 to 125 s each on 16 vCPUs (AMD EPYC).", "BEEF-vdW single points on a crystal at several volumes in VASP, 3 runs (1 to 6 atoms): 333 to 625 s each on 16 vCPUs (AMD EPYC).", "r²SCAN+rVV10 single points on a crystal at several volumes in VASP, 3 runs (1 to 6 atoms): 81 to 693 s each on 16 vCPUs (AMD EPYC).", "a search with the learned potential PET-MAD, 3 runs (68 atoms): 47 to 65 s each on 16 vCPUs (AMD EPYC).", "rev-vdW-DF2 relaxation of a slab in VASP, with the learned potential PET-MAD choosing the steps, 6 runs (68 atoms): 748 to 3,125 s each on 16 vCPUs (AMD EPYC, Intel Xeon).", "rev-vdW-DF2 single point on a slab in VASP, with Bader's charges by critic2, 3 runs (68 atoms): 421 to 579 s each on 16 vCPUs (AMD EPYC).", "RPBE, BEEF-vdW and r²SCAN+rVV10 single points on a slab in VASP, 3 runs (68 atoms): 2,288 to 3,815 s each on 16 vCPUs (AMD EPYC).", "rev-vdW-DF2 test for spin in VASP, 3 runs (68 atoms): 1,839 to 5,459 s each on 16 vCPUs (AMD EPYC)."]}